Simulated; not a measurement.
{"formula": "LaNiAs", "space_group": "P-6m2", "property": "electric field gradients and quadrupole couplings", "method": {"name": "r²SCAN", "program": "our DFT code", "known_error": "In our tests on 74 crystals, 83 quadrupole couplings of various elements lay typically 10% from the measured ones, and within 25% four times in five, though small ones can be far off."}, "notes": ["The gradients are for atoms at rest. Vzz is the tensor's principal value of largest size. A coupling is the size of eQVzz/h, for the isotope's tabulated quadrupole moment Q (Stone, IAEA, INDC(NDS)-0833, 2021). A site's number counts its element's sites in the structure's order."], "caution": "Some of these results are doubtful; see the notes after them.", "values": {"sites": {"La1": {"Vzz_1e21_V_per_m2": -5.33, "asymmetry": 0.0, "isotope": "139La", "quadrupole_coupling_size_MHz": 26.6, "highest_NQR_line_MHz": 5.69}, "La2": {"Vzz_1e21_V_per_m2": -4.18, "asymmetry": 0.0, "isotope": "139La", "quadrupole_coupling_size_MHz": 20.8, "highest_NQR_line_MHz": 4.46}, "Ni1": {"Vzz_1e21_V_per_m2": 7.09, "asymmetry": 0.0, "isotope": "61Ni", "quadrupole_coupling_size_MHz": 27.8, "highest_NQR_line_MHz": 13.9}, "Ni2": {"Vzz_1e21_V_per_m2": 8.44, "asymmetry": 0.0, "isotope": "61Ni", "quadrupole_coupling_size_MHz": 33.1, "highest_NQR_line_MHz": 16.5}, "As1": {"Vzz_1e21_V_per_m2": -4.59, "asymmetry": 0.0, "Vzz_axis": "along c", "isotope": "75As", "quadrupole_coupling_size_MHz": 34.5, "highest_NQR_line_MHz": 17.2}, "As2": {"Vzz_1e21_V_per_m2": -4.69, "asymmetry": 0.0, "Vzz_axis": "along c", "isotope": "75As", "quadrupole_coupling_size_MHz": 35.3, "highest_NQR_line_MHz": 17.6}}}, "structure": {"cell": {"a": 4.154, "c": 12.379}, "sites": [["La", "1a", 0, 0, 0], ["La", "2g", 0, 0, 0.3334], ["Ni", "1d", "1/3", "2/3", 0.5], ["Ni", "2i", "2/3", "1/3", 0.1668], ["As", "1f", "2/3", "1/3", 0.5], ["As", "2h", "1/3", "2/3", 0.167]], "relaxed_in": "r²SCAN", "starting_structure": "a calculated one from the Alexandria database"}, "ground_state": {"method": "r²SCAN", "program": "our DFT code", "energy_above_hull_meV_per_atom": 52, "magnetic_order": "none"}, "notes_on_the_results": {"notes": ["By Löwdin's projections, As1's p orbital along the axis of Vzz holds 1.37 electrons, and the two across it 1.30 each on average; As2's p orbital along the axis of Vzz holds 1.37 electrons, and the two across it 1.30 each on average. These counts move charge from anions to cations, so they compare only between sites with like neighbours, and to about 0.03 electron. In our tests an imbalance of under 0.2 electron followed the gradient poorly.", "The gradient at Ni1 and Ni2 is less sure than the known error says. In our repeats of gradients over 0.3 × 10²¹ V/m² that passed our other checks, our DFT code's and VASP's sizes differed by over a quarter at 17 of 48 sites of Ni and 12 of 44 of Ir, against 4% of all others.", "At La1, La2, Ni1 and Ni2, a coarser mesh of k-points may change the gradient by up to a quarter, or by 0.04 × 10²¹ V/m² where it is small.", "The remaining notes are on the crystal's structure and ground state.", "Another structure of this formula, one built by analogy with a form of LaPdAs, in space group P6_3/mmc, lies 5 meV per atom below the crystal."]}, "run_times": {"this_property": ["Our DFT code, r²SCAN single point with electric field gradients (9 atoms, 2,800 k-points): 39 s on 16 vCPUs (AMD EPYC).", "Our DFT code, r²SCAN single point with electric field gradients (9 atoms, 1,350 k-points): 59 s on 4 vCPUs (AMD EPYC).", "Our DFT code, r²SCAN single point (9 atoms, 576 k-points): 43 s on 4 vCPUs (AMD EPYC).", "Together these used 17 vCPU-minutes."]}}